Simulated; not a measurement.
{"formula": "C15H12ClN3O4", "space_group": "Cc", "property": "electric field gradients and quadrupole couplings", "method": {"name": "r²SCAN+rVV10", "program": "dft", "known_error": "In our tests on 74 crystals, 83 quadrupole couplings of various elements lay typically 10% from the measured ones, and within 25% four times in five, though small ones can be far off."}, "notes": ["The gradients are for atoms at rest. Vzz is the tensor's principal value of largest size. A coupling is the size of eQVzz/h, for the isotope's tabulated quadrupole moment Q (Stone, IAEA, INDC(NDS)-0833, 2021). A site's number counts its element's sites in the structure's order.", "Our tests had no ²H, and no ¹⁴N in a molecule. Where water or a CH₃, NH₃ or NH₄ group turns, a measured coupling is an average, and can be far smaller.", "The remaining notes are on the crystal's structure and ground state.", "In a crystal of molecules, the gap in r²SCAN+rVV10 was typically 35 to 45% narrower than by G₀W₀ in our tests."], "caution": "Some of these results are doubtful; see the notes after them.", "values": {"sites": {"C1": {"Vzz_1e21_V_per_m2": 4.67, "asymmetry": 0.04}, "C2": {"Vzz_1e21_V_per_m2": 1.99, "asymmetry": 0.32}, "C3": {"Vzz_1e21_V_per_m2": -3.64, "asymmetry": 0.11}, "C4": {"Vzz_1e21_V_per_m2": 3.14, "asymmetry": 0.04}, "C5": {"Vzz_1e21_V_per_m2": 2.09, "asymmetry": 0.4}, "C6": {"Vzz_1e21_V_per_m2": 1.53, "asymmetry": 0.91}, "C7": {"Vzz_1e21_V_per_m2": 3.31, "asymmetry": 0.12}, "C8": {"Vzz_1e21_V_per_m2": 3.26, "asymmetry": 0.69}, "C9": {"Vzz_1e21_V_per_m2": 2.18, "asymmetry": 0.45}, "C10": {"Vzz_1e21_V_per_m2": -3.57, "asymmetry": 0.51}, "C11": {"Vzz_1e21_V_per_m2": 2.12, "asymmetry": 0.16}, "C12": {"Vzz_1e21_V_per_m2": 2.51, "asymmetry": 0.33}, "C13": {"Vzz_1e21_V_per_m2": 3.32, "asymmetry": 0.23}, "C14": {"Vzz_1e21_V_per_m2": 3.22, "asymmetry": 0.2}, "C15": {"Vzz_1e21_V_per_m2": -2.92, "asymmetry": 0.76}, "H1": {"Vzz_1e21_V_per_m2": 2.81, "asymmetry": 0.08, "isotope": "2H", "quadrupole_coupling_size_MHz": 0.194, "highest_NQR_line_MHz": 0.15}, "H2": {"Vzz_1e21_V_per_m2": 2.71, "asymmetry": 0.08, "isotope": "2H", "quadrupole_coupling_size_MHz": 0.187, "highest_NQR_line_MHz": 0.144}, "H3": {"Vzz_1e21_V_per_m2": 2.84, "asymmetry": 0.07, "isotope": "2H", "quadrupole_coupling_size_MHz": 0.196, "highest_NQR_line_MHz": 0.151}, "H4": {"Vzz_1e21_V_per_m2": 2.91, "asymmetry": 0.06, "isotope": "2H", "quadrupole_coupling_size_MHz": 0.201, "highest_NQR_line_MHz": 0.154}, "H5": {"Vzz_1e21_V_per_m2": 2.89, "asymmetry": 0.05, "isotope": "2H", "quadrupole_coupling_size_MHz": 0.2, "highest_NQR_line_MHz": 0.152}, "H6": {"Vzz_1e21_V_per_m2": 2.91, "asymmetry": 0.22, "isotope": "2H", "quadrupole_coupling_size_MHz": 0.201, "highest_NQR_line_MHz": 0.162}, "H7": {"Vzz_1e21_V_per_m2": 2.65, "asymmetry": 0.08, "isotope": "2H", "quadrupole_coupling_size_MHz": 0.183, "highest_NQR_line_MHz": 0.141}, "H8": {"Vzz_1e21_V_per_m2": 2.84, "asymmetry": 0.07, "isotope": "2H", "quadrupole_coupling_size_MHz": 0.196, "highest_NQR_line_MHz": 0.151}, "H9": {"Vzz_1e21_V_per_m2": 2.89, "asymmetry": 0.03, "isotope": "2H", "quadrupole_coupling_size_MHz": 0.199, "highest_NQR_line_MHz": 0.151}, "H10": {"Vzz_1e21_V_per_m2": 2.93, "asymmetry": 0.04, "isotope": "2H", "quadrupole_coupling_size_MHz": 0.202, "highest_NQR_line_MHz": 0.154}, "H11": {"Vzz_1e21_V_per_m2": 2.7, "asymmetry": 0.09, "isotope": "2H", "quadrupole_coupling_size_MHz": 0.187, "highest_NQR_line_MHz": 0.144}, "H12": {"Vzz_1e21_V_per_m2": 2.81, "asymmetry": 0.08, "isotope": "2H", "quadrupole_coupling_size_MHz": 0.195, "highest_NQR_line_MHz": 0.15}, "O1": {"Vzz_1e21_V_per_m2": 16.9, "asymmetry": 0.61, "isotope": "17O", "quadrupole_coupling_size_MHz": 10.5, "highest_NQR_line_MHz": 2.96}, "O2": {"Vzz_1e21_V_per_m2": -14.8, "asymmetry": 0.34, "isotope": "17O", "quadrupole_coupling_size_MHz": 9.16, "highest_NQR_line_MHz": 2.69}, "O3": {"Vzz_1e21_V_per_m2": -22.1, "asymmetry": 0.65, "isotope": "17O", "quadrupole_coupling_size_MHz": 13.7, "highest_NQR_line_MHz": 3.84}, "O4": {"Vzz_1e21_V_per_m2": -22.0, "asymmetry": 0.7, "isotope": "17O", "quadrupole_coupling_size_MHz": 13.6, "highest_NQR_line_MHz": 3.79}, "N1": {"Vzz_1e21_V_per_m2": -8.09, "asymmetry": 0.7, "isotope": "14N", "quadrupole_coupling_size_MHz": 4.0, "highest_NQR_line_MHz": 3.7}, "N2": {"Vzz_1e21_V_per_m2": -11.6, "asymmetry": 0.2, "isotope": "14N", "quadrupole_coupling_size_MHz": 5.72, "highest_NQR_line_MHz": 4.57}, "N3": {"Vzz_1e21_V_per_m2": -2.45, "asymmetry": 0.07, "isotope": "14N", "quadrupole_coupling_size_MHz": 1.21, "highest_NQR_line_MHz": 0.93}, "Cl": {"Vzz_1e21_V_per_m2": 34.8, "asymmetry": 0.19, "Vzz_axis": "towards a neighbouring C", "isotope": "35Cl", "quadrupole_coupling_size_MHz": 68.8, "highest_NQR_line_MHz": 34.6}}}, "structure": {"cell": {"a": 11.045, "b": 13.447, "c": 9.272, "beta": 97.65}, "sites": [["C", "4a", 0, 0.0622, 0], ["C", "4a", 0.0739, 0.2451, 0.8943], ["C", "4a", 0.0911, 0.1547, 0.8251], ["C", "4a", 0.1102, 0.3334, 0.8342], ["C", "4a", 0.1461, 0.1537, 0.6973], ["C", "4a", 0.1619, 0.3331, 0.7048], ["C", "4a", 0.1788, 0.2417, 0.6377], ["C", "4a", 0.1967, 0.4222, 0.6265], ["C", "4a", 0.2812, 0.3313, 0.2006], ["C", "4a", 0.3194, 0.1491, 0.1694], ["C", "4a", 0.3264, 0.2479, 0.1228], ["C", "4a", 0.3592, 0.0694, 0.0921], ["C", "4a", 0.3767, 0.2639, -0.0057], ["C", "4a", 0.4077, 0.0867, 0.9648], ["C", "4a", 0.4152, 0.1844, 0.918], ["H", "4a", 0.0339, 0.2478, 0.9948], ["H", "4a", 0.0629, 0.0856, 0.0946], ["H", "4a", 0.0966, 0.4025, 0.8902], ["H", "4a", 0.1598, 0.0828, 0.6463], ["H", "4a", 0.2192, 0.2418, 0.5376], ["H", "4a", 0.218, 0.4874, 0.3142], ["H", "4a", 0.2595, 0.3204, 0.3108], ["H", "4a", 0.3539, -0.0055, 0.1333], ["H", "4a", 0.3837, 0.3387, 0.954], ["H", "4a", 0.4405, 0.0265, 0.9034], ["H", "4a", 0.4191, 0.3905, 0.4898], ["H", "4a", 0.4727, 0.5147, 0.5125], ["O", "4a", 0.0574, 0.0652, 0.871], ["O", "4a", 0.2005, 0.4193, 0.494], ["O", "4a", 0.4772, 0.2907, 0.7475], ["O", "4a", 0.4905, 0.1324, 0.7102], ["N", "4a", 0.2265, 0.4932, 0.2055], ["N", "4a", 0.2657, 0.4149, 0.1337], ["N", "4a", 0.4646, 0.2039, 0.7832], ["Cl", "4a", 0.2581, 0.1221, 0.3267]], "relaxed_in": "r²SCAN+rVV10", "starting_structure": "a measured one from the Crystallography Open Database"}, "ground_state": {"method": "r²SCAN+rVV10", "program": "dft", "energy_above_hull_meV_per_atom": 389, "magnetic_order": "none"}, "notes_on_the_results": {"notes": ["By Löwdin's projections, Cl's p orbital along the axis of Vzz holds 1.27 electrons, and the two across it 1.92 each on average. These counts move charge from anions to cations, so they compare only between sites with like neighbours, and to about 0.03 electron. In our tests such counts followed large changes of a gradient, but not always those of about 10%.", "Where the asymmetry is near 1, Vzz's sign and axis say little.", "The remaining notes are on the crystal's structure and ground state.", "Its volume ends 8% smaller than in the measured structure from which it began. The calculation leaves out thermal and zero-point expansion."]}, "run_times": {"this_property": ["r²SCAN+rVV10 single point with electric field gradients (70 atoms, 60 k-points): 58 s on 16 vCPUs (Intel Xeon).", "r²SCAN+rVV10 single point (70 atoms, 60 k-points): 83 s on 16 vCPUs (Intel Xeon).", "Together these used 38 vCPU-minutes."]}}